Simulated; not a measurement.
{"formula": "CsNaZnI4", "space_group": "P2_1/m", "property": "orbital make-up of the electronic states", "method": {"name": "r²SCAN+rVV10, with Löwdin's projections of the states", "program": "our DFT code", "known_error": "In our tests on 61 crystals, our DFT code and VASP agreed within 0.05 eV on a centre and 1 point on a share nine times in ten, but another choice of orbitals often changes a share by 10 to 60% of itself, and typically moves a centre by 0.1 eV, or by 0.3 for an early metal's d and 0.7 for a metal's p."}, "notes": ["Our DFT code projects the states on free atoms' orbitals, made orthogonal by Löwdin's method, and our own script averages over energy, so counts and shares are approximate.", "A shell's centre is the mean energy of the middle 80% of its filled states, over all its element's atoms, and its marks are the means around their 10% and 90% points. Its count includes its share of the bonds, so a formally empty shell has one too.", "In our tests against measurement (in arXiv:1505.05245 and arXiv:2007.11150), r²SCAN put the d states of Zn and Cd 1.6 to 3.2 eV too high.", "Energies are from the valence-band top, and states are counted down to −17 eV. A shell may have gaps between its marks, so its centre is a mean and needn't be a level. Weight in a distant band can pull a mark far out, and the centre too.", "The shares of the highest filled and the lowest empty state are means over any states that are degenerate with them. Those within 0.3 eV can differ, since a flatter band nearby can outweigh that state.", "The empty d shell of Cs isn't projected on, so the other atoms' shares take in part of that weight.", "These states are calculated without spin–orbit coupling, which would split Cs 5p and I 5p.", "The remaining notes are on the crystal's structure and ground state.", "The gap of a halide in r²SCAN+rVV10 is typically 25 to 35% too narrow, by our tests.", "With spin–orbit coupling a gap in r²SCAN+rVV10 is usually too narrow, so it needn't be nearer the real one than the gap without."], "caution": "Some of these results are doubtful; see the notes after them.", "values": {"filled_shells": {"Cs 5p": {"electrons_per_atom": 6.0, "centre_eV": -7.56, "lower_mark_eV": -7.6, "upper_mark_eV": -7.5}, "Zn 3d": {"electrons_per_atom": 10.0, "centre_eV": -6.1, "lower_mark_eV": -6.1, "upper_mark_eV": -6.1}, "I 5p": {"electrons_per_atom": 5.6, "centre_eV": -1.31, "lower_mark_eV": -2.9, "upper_mark_eV": -0.5}}, "shares_within_0.3_eV_of_the_valence_band_top_percent": {"I 5p": 98, "Zn 3d": 1, "the rest": 1}, "shares_within_0.3_eV_of_the_conduction_band_bottom_percent": {"I 5p": 26, "the rest": 74}, "shares_of_the_highest_filled_state_percent": {"I 5p": 98, "Zn 3d": 1, "the rest": 1}, "shares_of_the_lowest_empty_state_percent": {"I 5p": 19, "the rest": 81}}, "structure": {"cell": {"a": 7.275, "b": 8.065, "c": 10.184, "beta": 109.44}, "sites": [["Cs", "2e", 0.236, 0.25, 0.0599], ["Na", "2e", 0.2195, 0.25, 0.5536], ["Zn", "2e", 0.7975, 0.25, 0.6794], ["I", "2e", 0.5527, 0.25, 0.4294], ["I", "2e", 0.6247, 0.25, 0.8674], ["I", "4f", 0.0318, -0.0057, 0.7185]], "relaxed_in": "r²SCAN+rVV10", "starting_structure": "a calculated one from the Alexandria database"}, "ground_state": {"method": "r²SCAN+rVV10", "program": "our DFT code", "energy_above_hull_meV_per_atom": 17, "magnetic_order": "none"}, "notes_on_the_results": {"notes": ["The highest energy at which Cs 5p holds most of the states is −7.50 eV, and the next band begins 1.30 eV above that.", "The rest of the states lies in shells that aren't named, such as most elements' outer s, or in no orbital, as between the atoms. At the conduction-band bottom it is so large that the named shells are a poor description. Most metals' empty p shells aren't projected on, so their neighbours' counts and shares take in part of that weight."]}, "run_times": {"this_property": ["Our DFT code, r²SCAN+rVV10 single point with density of states (14 atoms, 36 k-points, 336-point k-mesh for the density of states): 74 s on 16 vCPUs (Intel Xeon)."]}}